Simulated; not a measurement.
{"formula": "Mn2RhZn", "space_group": "F-43m", "property": "optical response and colour of a metal", "method": {"name": "r²SCAN", "program": "dft", "known_error": "In our tests on 21 metals, its reflectance near 633 nm missed the measured one by 4 percentage points in the median, but by 19 to 28 in copper, TiN and AuAl₂, and in an earlier test by 38 in VN."}, "notes": ["The spectrum is that of independent particles, without local fields or spin–orbit coupling. The free electrons' damping isn't calculated, but taken as 0.1 eV. The transitions between bands are smeared by 0.1 eV, and their lifetimes, which would smooth peaks and dips, are left out.", "A reflectance is a flat surface's at normal incidence, and the colour is that of its mirror reflection in daylight. They and ε are means over polarisations. The film is free-standing and has that mean ε, and the sunlight is AM1.5G. The sphere is far smaller than the wavelength, and a value for a range is a mean over photon energy. The dip is the lowest clear local minimum from 390 to 750 nm, and its place is only rough.", "These are the figures of the magnetic order that is given, and can change much with that order. The plasma energy and colour can be far off if the moments are false. Its magnetic order, with its orbitals, has less symmetry than the structure, and so adds to any difference between polarisations. Domains, or warmth, would average that part out.", "The lowest plasmon is taken as the first energy at which ε₁ rises through zero with an ε₂ under 2, or under 5 if that zero is sharp. The strongest peak of energy loss can lie far higher. Over 8 eV ε₁ often grazes zero, so the plasmon can be many eV wide, and another zero could have counted. Its energy hasn't been tested against measurement.", "The remaining notes are on the crystal's structure and ground state.", "r²SCAN can give a metal moments that are too large, or that the real one lacks, and can choose the wrong order.", "r²SCAN's large moments on Mn made several metals' volumes over 5% too large in our tests."], "caution": "The crystal's structure or ground state is in some doubt; see the notes after the results.", "structure": {"cell": {"a": 6.056}, "sites": [["Mn", "4a", 0, 0, 0], ["Mn", "4c", 0.25, 0.25, 0.25], ["Rh", "4b", 0.5, 0.5, 0.5], ["Zn", "4d", 0.75, 0.75, 0.75]], "relaxed_in": "r²SCAN", "starting_structure": "a calculated one from the Alexandria database"}, "values": {"unscreened_plasma_energy_of_free_electrons_eV": 3.57, "polarisation_of_plasmon_and_onset": "in the direction in which the crystal conducts best", "lowest_plasmon_eV": 14.0, "interband_onset_eV": null, "reflectance_percent": {"450 nm": 54, "550 nm": 53, "633 nm": 53, "650 nm": 53}, "permittivity_at_633_nm": {"ε1": 3.3, "ε2": 22}, "dip_in_reflectance": {"wavelength_nm": 600, "reflectance_percent": 51}, "interband_ε2": {"0.5 eV": 42, "0.75 eV": 42, "1 eV": 31, "1.25 eV": 27, "1.5 eV": 25, "2 eV": 21, "3 eV": 19, "5 eV": 6.0}, "colour_CIELAB": {"L*": 78, "a*": 0, "b*": -1, "C*": 1}, "sunlight_absorbed_by_an_opaque_piece_percent": 44, "daylight_through_a_10_nm_film_percent": 20, "width_of_hyperbolic_range_eV": null, "absorption_of_a_small_sphere_in_water_um2_per_um3": {"400 to 700 nm": 12, "700 to 1350 nm": 4.9}, "mean_interband_ε2_from_800_to_2500_nm": 33}, "ground_state": {"method": "r²SCAN", "program": "dft", "energy_above_hull_meV_per_atom": 30, "magnetic_order": "antiferromagnetic"}, "notes_on_the_results": {"notes": ["The free electrons' plasma energy is 3.57 eV (3.9 at 37° from c, 3.9 at 39° from b and 2.9 at 55° from c). The plasmon is given for light polarised in the direction in which the crystal conducts best. That polarisation's ε₁ first rises through zero at 0.73 eV, but with an ε₂ of 37 that is too damped to count as a plasmon. The lowest zero that is sharp, or has little loss, is the plasmon at 14.00 eV.", "For light polarised in the direction in which the crystal conducts best, the ε₂ of the transitions between bands is already over 1 at 0.3 eV, the lowest energy that is looked at, so no onset is given. A clear window, in which it stays under 1 just above the plasmon, is looked for only where the plasmon lies under 5 eV.", "At 633 nm, depending on the polarisation, the reflectance runs from 49 to 54%, a contrast of 6 points by the unrounded values.", "The absorption of a small sphere of it in water has no strong, clear peak between 0.5 and 5 eV, but rises to 90 μm² per μm³ by 5 eV. The sphere's plasmon needs ε₁ near −3.5 and a small ε₂.", "From 0.76 eV to 1.15 eV, ε₁ is negative for one polarisation and positive for another, and that is the widest of several such stretches. But to count as hyperbolic it has to be larger in size than ε₂ in both, and no such range is 0.05 eV wide. Within that stretch it comes nearest at 1.04 eV, where ε is −6.0 + 30i at 55° from a and 6.0 + 31i at 35° from c.", "The order of its spins splits polarisations that the structure makes alike, so its contrast between polarisations and any hyperbolic range may owe something to that order, and aren't given as values.", "The remaining notes are on the crystal's structure and ground state.", "In its magnetic order, a distortion strains the crystal by up to 1.2% and shifts atoms by up to 0.05 Å, which is averaged out in the structure that is given."]}, "run_times": {"this_property": ["r²SCAN single point with independent-particle optics (8 atoms, 864 k-points, 125 bands, k·p interpolation between the k-points, spin-polarised): 3.5 min on 4 vCPUs (AMD EPYC)."]}}